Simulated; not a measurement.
{"formula": "Ba4Se3S", "space_group": "R-3m", "property": "large polarons", "method": {"name": "r²SCAN+rVV10, by Fröhlich's model and Feynman's solution of it, from the band masses, the Born charges and the vibrations at Γ, with the response to a field in r²SCAN", "program": "dft", "known_error": "In our tests on six simple semiconductors and halides, the electrons' coupling lay within 20% of the value that follows from measurements in five (listed by Devreese, arXiv:cond-mat/0004497) and was half of it in CuCl (whose measured phonon we took from memory), and holes, edges of d or f bands and compounds of Pb, Bi or Po weren't tested."}, "notes": ["Spin–orbit coupling is left out. Where an edge is made of the levels of Se, other than s levels, it can change that carrier's mass severalfold, and the other values change with the mass.", "Masses are in electron masses, at the polar phonons' energy from each band edge, and α is the Fröhlich coupling. The model leaves out short-range forces, which can trap a carrier whatever its α.", "Here k is in the reciprocal vectors of the cell that is given.", "The remaining notes are on the crystal's structure and ground state.", "The gap in r²SCAN+rVV10 is typically 20 to 30% too narrow, by our tests."], "values": {"electron_frohlich_coupling": 2.09, "electron_polaron_binding_meV": 52, "electron_polaron_mass_m_e": 0.66, "hole_frohlich_coupling": 2.77, "hole_polaron_binding_meV": 69, "hole_polaron_mass_m_e": 1.5, "mean_longitudinal_polar_phonon_meV": 24}, "structure": {"cell": {"a": 4.633, "c": 45.418}, "sites": [["Ba", "6c", 0, 0, 0.127], ["Ba", "6c", 0, 0, 0.3757], ["Se", "3a", 0, 0, 0], ["Se", "6c", 0, 0, 0.2487], ["S", "3b", 0, 0, 0.5]], "relaxed_in": "r²SCAN+rVV10", "starting_structure": "a guess, made by putting other elements into another crystal's structure, and relaxing or resizing it with learned potentials"}, "ground_state": {"method": "r²SCAN+rVV10", "program": "dft", "energy_above_hull_meV_per_atom": 3, "magnetic_order": "none"}, "notes_on_the_results": {"notes": ["ε∞ is 4.71 and ε₀ is 12.1, and 1/ε∞ − 1/ε₀, as a mean over directions, is 0.130. The longitudinal polar modes that screen most lie between 18 and 28 meV.", "Electrons, at the zone-boundary point k = (0, 0.5, 1): the conductivity mass is 0.42, and α uses ⟨√m⟩² = 0.46. Summed over the polar modes, α is 2.09, and with a mean phonon of 24 meV the length √(ħ/2mω) is 18.6 Å. The polaron is bound by 51.9 meV, and its mass is 0.66. With the band's anisotropy, the coupling is taken to add to the polaron's mass as α = 2.34 would in a round band. By direction and band, the masses run from about 0.31 to 1.2 or more, so one mass stands for them only roughly.", "Holes, at Γ: the conductivity mass is 0.79, and α uses ⟨√m⟩² = 0.80, over 3 bands. Summed over the polar modes, α is 2.77, and with a mean phonon of 24 meV the length √(ħ/2mω) is 14.1 Å. The polaron is bound by 69.4 meV, and its mass is 1.5. The bands' mixing, which is left out, would make the polaron heavier. By direction and band, the masses run from about 0.31 to 1.9 or more, so one mass stands for them only roughly."]}, "run_times": {"this_property": ["r²SCAN+rVV10 finite-difference Γ-point phonons with their ground state (8 atoms, 64 k-points): 18 s on 16 vCPUs (AMD EPYC).", "r²SCAN DFPT permittivity and Born charges with their ground state (8 atoms, 64 k-points, further k-points of its own for the field's response): 22 s on 16 vCPUs (AMD EPYC).", "r²SCAN+rVV10 single point with band energies (8 atoms, 49 k-points, bands at 98 k-points): 11 s on 16 vCPUs (AMD EPYC).", "r²SCAN+rVV10 single point with band energies (8 atoms, 49 k-points, bands at 56 k-points): 18 s on 4 vCPUs (Intel Xeon).", "Together these used 15 vCPU-minutes."]}}